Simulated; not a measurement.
{"formula": "C14H8Cu2N6O", "space_group": "C2/c", "property": "spin–orbit splittings at the band edges", "method": {"name": "r²SCAN with spin–orbit coupling", "program": "dft", "known_error": "In our tests on 11 semiconductors with no atom heavier than tellurium, r²SCAN's split-off energies were typically 5% under the measured ones (in Carrier and Wei, arXiv:cond-mat/0403409), while its gaps are usually too narrow, and its spin splittings have had only one test against measurement (Sakano et al., arXiv:1205.3005)."}, "notes": ["The bands, and so the gap, were made self-consistent with spin–orbit coupling, with no atom moved.", "The crystal has an inversion, which with time reversal keeps every level twofold, so no band's spins are split.", "Coordinates of k are in the reciprocal axes of the conventional cell.", "The remaining notes are on the crystal's structure and ground state.", "r²SCAN+rVV10 puts Cu's and Ag's filled d levels too high, so such a compound's gap is typically 0.6 to 1.1 eV too narrow, and can close."], "structure": {"cell": {"a": 9.617, "b": 15.542, "c": 9.269, "beta": 108.59}, "sites": [["Cu", "8f", 0.2116, 0.0508, 0.1653], ["C", "8f", 0.0065, 0.2029, 0.4224], ["C", "8f", 0.0482, 0.289, 0.4387], ["C", "8f", 0.0583, 0.3527, 0.1047], ["C", "8f", 0.1155, 0.2908, 0.7831], ["C", "8f", 0.2055, 0.004, 0.4858], ["C", "8f", 0.2043, 0.3282, 0.1619], ["C", "8f", 0.2361, 0.2408, 0.1701], ["O", "4e", 0, 0.7636, 0.25], ["N", "8f", 0.0754, 0.3713, 0.7713], ["N", "8f", 0.1337, 0.1781, 0.1306], ["N", "8f", 0.2067, 0.026, 0.3654], ["H", "8f", 0.0287, 0.4203, 0.0939], ["H", "8f", 0.0862, 0.1511, 0.4526], ["H", "8f", 0.163, 0.3066, 0.4843], ["H", "8f", 0.209, 0.1244, 0.8036]], "relaxed_in": "r²SCAN+rVV10", "starting_structure": "a measured one from the Crystallography Open Database"}, "values": {"r²SCAN_gap_without_the_coupling_eV": 0.79, "r²SCAN_gap_with_the_coupling_eV": 0.78, "valence_top_at": "near k = (0.17, 0, −0.42)", "conduction_bottom_at": "zone-boundary point k = (0, 1, 0)", "valence_spin_splitting_meV": 0, "valence_spin_splitting_coefficient_α_eV_Å": 0, "conduction_spin_splitting_meV": 0, "conduction_spin_splitting_coefficient_α_eV_Å": 0}, "ground_state": {"method": "r²SCAN+rVV10", "program": "dft", "energy_above_hull_meV_per_atom": 292, "magnetic_order": "none"}, "notes_on_the_results": {"notes": ["Without the coupling, neither edge is a threefold level that lies clear of the other bands, so no split-off energy is given.", "The remaining notes are on the crystal's structure and ground state.", "Its volume ends 5% smaller than in the measured structure from which it began. The calculation leaves out thermal and zero-point expansion."]}, "run_times": {"this_property": ["r²SCAN single point, 2 runs (62 atoms): 11 s (18 k-points) and 20 s (4×4×4 k-mesh) on 16 vCPUs (AMD EPYC).", "r²SCAN single point with band energies, 3 runs (62 atoms, 32 k-points): from 18 s (bands at 27 k-points) to 33 s (bands at 78 k-points) on 16 vCPUs (AMD EPYC), summing to 74 s.", "r²SCAN+SOC single point with band energies (62 atoms, 3×3×3 k-mesh, with a search for the band edges over many further k-points): 33 s on 16 vCPUs (AMD EPYC).", "Together these used 37 vCPU-minutes."]}}